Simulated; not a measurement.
{"fragment": "CH3CNHC", "formula": "C3H4N", "face": "Ru(10-15)", "about": "Part of a network of reactions for the thermal atomic layer deposition of Ru on itself. The slab was cut from the crystal at rev-vdW-DF2's lattice (a = 2.711, c = 4.276 Å), and is 7.2 Å thick, with its lowest 50% of atoms held. It has narrow (0001) terraces, between steps of both close-packed sorts. In rev-vdW-DF2's tests of this slab with Cl, CO and an adatom, a finer k-mesh than the energies' moved an energy of adsorption by up to 0.01 eV (0.6%), a wider cell (where the site was the same) by 0.01 eV (0.6%), and more held layers by 0.13 eV (7.0%), where the percentages are of those energies' mean size.", "method": "Plane-wave PAW DFT. rev-vdW-DF2 made the structures and vibrations, from starts that learned potentials proposed, and r²SCAN+rVV10, optB88-vdW and RPBE are single points on those structures. optB88-vdW is close kin to rev-vdW-DF2, so their agreement shows little, and RPBE has no dispersion, so it binds large fragments too weakly. A star marks what is adsorbed. Each fragment is alone in its cell on a clean face, where a film that grows is crowded and rough. Energies are electronic, with no zero-point energy unless they say so. The slab is Ru80, with its lowest 40 atoms held, in a cell of 1.35 nm² by 25 Å, with a dipole correction. Its k-mesh is 2×2 shifted for structures and 3×3 for energies, which are extrapolated from a Gaussian smearing of 0.2 eV. Each energy had a search for lower electronic states. rev-vdW-DF2's also tested for a magnet, and the other methods have spin only where it found one. Free molecules and solids were relaxed in rev-vdW-DF2 too, in cells and meshes of their own, and each method has one cutoff for them and the slab. Atoms count as bonded within 1.22 times the sum of their covalent radii plus 0.1 Å, and hollows of different stacking aren't told apart. Wavenumbers are with the slab held still, so by the reduced mass the stretch of a bond to one of its atoms is too low, by up to about half where that atom is much the lighter.", "search": "The learned potential PET-MAD relaxed 112 starts, which were made by docking it at random sites. It then tried 64 changes to the lowest. Another learned potential relaxed 144 more starts. DFT relaxed 6 of the proposed structures. Its state came from none of those searches' starts, but from a second search or a saddle's descent.", "known_errors": ["Against 9 binding energies of H, O and small molecules on Ru, Rh and Ir, derived from measurements, the mean absolute error was 0.33 eV (29% of the mean size) in rev-vdW-DF2, 0.49 (43%) in r²SCAN+rVV10, 0.33 (29%) in optB88-vdW and 0.29 (25%) in RPBE. In rev-vdW-DF2, all of them were too strong. RPBE's error is mostly that of NH₃ and two alkanes, which it binds too weakly or not at all. In rev-vdW-DF2, 7 differences between them of over 0.2 eV (0.61 on average) were 25% off, and 100% had the right sign. So rev-vdW-DF2 missed our pass mark (0.2 eV and 25%, with differences under 50% off and 85% right in sign). Trends between faces are barely tested. No measured case had a halogen, a precursor or a large ligand, or was on Mo or a compound.", "A random 75 early fragments were searched again, about three times as hard and from another seed. In rev-vdW-DF2 that found a state over 0.1 eV lower (3% of a mean formation energy) in 6 of them, by at most 0.8 eV. The larger ones among them had had about 50 to 65 starts on PET-MAD, where later ones have 112."], "first_starts_that_became_something_else_on_PET-MAD": {"cyclo[C(CH3)CNH]*": 3, "CH3C* + CNH*": 1}, "formation_energy_eV": {"reaction": "3 CH4(g) + NH3(g) → CH3CNHC* + 5.5 H2(g)", "rev-vdW-DF2": 2.08, "r²SCAN+rVV10": 2.39, "optB88-vdW": 2.18, "RPBE": 3.57, "range": "1.49 eV, 58% of their mean size (0.31 eV without RPBE)", "signs": "agree"}, "in_rev-vdW-DF2": {"bonded": "C to 3 Ru; C to 2 Ru", "bonds_to_the_slab_Å": {"C1–Ru(s)": [1.99, 2.03, 2.06], "C4–Ru(s)": [2.04, 2.28]}, "own_bonds_Å": {"C1–N2": 1.39, "N2–H3": 1.03, "N2–C4": 1.38, "C4–C5": 1.5, "C5–H6": 1.11, "C5–H7": 1.1, "C5–H8": 1.1}, "bader_charge_e": -0.58, "bader_charges_e": {"C1": -0.07, "N2": -1.13, "H3": 0.4, "C4": 0.14, "C5": 0.01, "H6": 0.01, "H7": 0.02, "H8": 0.03}, "work_function_eV": {"clean": 4.87, "with_it": 4.37}, "d_band_centre_of_the_bonded_atoms_when_clean_eV": -1.45, "largest_move_of_a_slab_atom_Å": 0.14, "wavenumbers_cm-1": "97 133 161 178 256 301 374 406 502 563 673 922 959 1073 1148 1188 1338 1373 1413 1427 2895 2951 3040 3319", "poses_and_their_eV_above_it_on_the_structures_mesh": [["C to 3 Ru; C to 2 Ru", 0.0], ["C to 3 Ru; C to 2 Ru", 0.24], ["C to 4 Ru; C to 1 Ru", 0.35], ["C to 3 Ru; C to 1 Ru", 0.38]], "structure_Å": "C1 0.00 0.00 -0.03; N2 0.60 0.22 1.20; H3 0.03 0.59 1.97; C4 1.96 0.01 1.37; C5 2.42 0.08 2.80; H6 2.07 1.00 3.29; H7 2.03 -0.78 3.37; H8 3.52 0.06 2.86; Ru(s) 0.60 -1.34 -1.44; Ru(s) 0.29 1.45 -1.47; Ru(s) -1.88 -0.20 -0.64; Ru(s) 2.93 -1.02 -0.11; Ru(s) 2.63 1.63 -0.07"}, "run_times": ["a search for a fragment's poses with the learned potential PET-MAD (88 atoms): 430 s on 16 vCPUs (AMD EPYC).", "relaxations with a learned potential, and not DFT (88 atoms): 21 s on one shared H100.", "rev-vdW-DF2 relaxation of a slab, 7 runs (80 to 88 atoms): 45 to 524 s each on 16 vCPUs (AMD EPYC, Intel Xeon).", "rev-vdW-DF2 single point on a slab, with a search for lower electronic states, 3 runs (80 to 88 atoms): 31 to 1,399 s each on 16 vCPUs (AMD EPYC, Intel Xeon).", "r²SCAN+rVV10 single point on a slab, with a search for lower electronic states, 2 runs (80 to 88 atoms): 170 to 250 s each on 16 vCPUs (AMD EPYC).", "optB88-vdW single point on a slab, with a search for lower electronic states, 2 runs (80 to 88 atoms): 45 to 76 s each on 16 vCPUs (AMD EPYC).", "RPBE single point on a slab, with a search for lower electronic states, 2 runs (80 to 88 atoms): 39 to 80 s each on 16 vCPUs (AMD EPYC, Intel Xeon).", "rev-vdW-DF2 force constants of an adsorbate by finite differences in the DFT code, 2 runs (88 atoms): 551 to 818 s each on 16 vCPUs (AMD EPYC)."]}